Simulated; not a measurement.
{"formula": "GaAs", "space_group": "F-43m", "property": "doping limits", "method": {"name": "r²SCAN supercells of the charged native defects, at one k-point, corrected for their size, and set against HSE06's band edges, with the energies of some that come near setting a limit from a larger supercell of 128 atoms", "program": "VASP 6.6.1, with our DFT code for the band edges and the permittivity, and pydefect 0.10.1 for the correction", "known_error": "Where two crystals' limits differed by 0.75 eV or more, the one with the lower value had reached the higher measured carrier density in 26 of 26 p-type pairs, mostly against three oxides, and 36 of 47 n-type ones, and in wide gaps the limits can be too hopeful by 0.7 eV or more."}, "notes": ["The limits are from vacancies of Ga and As; interstitial Ga and As; the antisites As on Ga and Ga on As. Net charges are in brackets, with any spin. With its electrons paired, each is taken at its usual charges, or, if it has none, at growing charges of both signs, up to one that is too great for it, and beyond 4 only as far as its ions' full charges lead. Unpaired electrons are tried where one of those states has a level for them. A listed state needn't be the defect's stable one anywhere in the gap, and at a high charge may include carriers that the host traps beside it. The supercell has 54 atoms, and its images lie 12.0 Å apart. There, at one mean-value k-point, away from Γ, VASP relaxed 46 defect structures with PBEsol, and then, with r²SCAN, each defect's best at each charge that it held. A relaxation stops, often at its first step in the second functional, once it is predicted to gain under 4 meV more in the first or 8 meV in the second, and that gain is counted. One that runs out of steps may have up to 50 meV left. The size correction (after Kumagai and Oba) uses a static permittivity of 13.6.", "A limit is the Fermi level at which the first of these native defects costs nothing, and says nothing of whether a dopant dissolves or is shallow."], "values": {"host_band_gap_eV": 1.35, "p_type_limit_above_valence_band_eV": -0.92, "n_type_limit_below_conduction_band_eV": -0.34, "growth_for_these_limits": "the best for each doping"}, "structure": {"cell": {"a": 5.666}, "sites": [["Ga", "4a", 0, 0, 0], ["As", "4c", 0.25, 0.25, 0.25]], "relaxed_in": "r²SCAN", "starting_structure": "a measured one from the Crystallography Open Database"}, "ground_state": {"method": "r²SCAN", "program": "our DFT code", "energy_above_hull_meV_per_atom": 0, "magnetic_order": "none"}, "notes_on_the_results": {"notes": ["Aligned by the mean electrostatic potential, HSE06's valence-band top lies 0.16 eV below r²SCAN's, and its conduction-band bottom 0.25 eV above r²SCAN's, whose gap is 0.94 eV with the supercell's settings. The chemical potentials are bounded by the crystal's competing phases, calculated in our DFT code with r²SCAN at 0 K. Any lower form of its own formula is ignored.", "With r²SCAN, VASP also relaxed the defects that come within 0.2 eV of setting a limit in a larger supercell, of 128 atoms whose images lie 16.0 Å apart, and corrected them likewise. That changed their energies by −0.08 eV for interstitial Ga (3+), −0.03 eV for As on Ga (2+), +0.02 eV for the Ga vacancy (3−) and −0.01 eV for Ga on As (2−). The results include those changes, while the structures and the other defects' energies are the first cell's. The first cell alone gave a p-type limit of −0.94 eV and an n-type limit of −0.33 eV. In our tests, doubling the cell once more moved such defects' pinning levels by 0.03 eV on average, either way, and by 0.16 at most.", "p-type limit: −0.92 eV, counted from the valence-band top into the gap, and so inside the band. Only with the Fermi level there would interstitial Ga (3+) and As on Ga (2+) cost nothing. This is in the growth that favours p-type doping most, with chemical potentials, counted from the elements at 0 K, of −0.25 eV for Ga and −0.66 eV for As.", "In that growth, with the Fermi level at the valence-band top, the formation energies, in the order in which the donors would pin it, are 2.76 eV for interstitial Ga (3+), 1.84 eV for As on Ga (2+), 2.49 eV for interstitial Ga (2+, spin 1/2), 4.24 eV for interstitial As (3+), 4.07 eV for interstitial As (2+, spin 1/2), 2.13 eV for As on Ga (+, spin 1/2), 2.29 eV for the As vacancy (+), 2.31 eV for interstitial Ga (+) and 4.07 eV for interstitial As (+). Where a defect costs more at a greater charge, by these energies it never takes that charge with the Fermi level in the gap. Interstitial Ga (3+) has 4 As at 2.46 to 2.50 Å and 4 Ga at 2.89 to 2.99 Å.", "n-type limit: −0.34 eV, counted from the conduction-band bottom into the gap, and so inside the band. Only with the Fermi level there would the Ga vacancy (3−) and Ga on As (2−) cost nothing. This is in the growth that favours n-type doping most, with chemical potentials, counted from the elements at 0 K, of −0.28 eV for Ga and −0.63 eV for As.", "In that growth, with the Fermi level at the conduction-band bottom, the formation energies, in the order in which the acceptors would pin it, are 1.01 eV for the Ga vacancy (3−), 0.67 eV for Ga on As (2−), 2.82 eV for the As vacancy (4−, spin 1/2), 2.22 eV for the As vacancy (3−), 1.56 eV for the Ga vacancy (2−, spin 1/2), 1.05 eV for Ga on As (−, spin 1/2), 2.31 eV for the As vacancy (2−, spin 1/2), 4.67 eV for interstitial As (3−), 4.66 eV for interstitial As (2−, spin 1/2), 2.49 eV for the As vacancy (−) and 3.97 eV for interstitial As (−). Where a defect costs more at a greater charge, by these energies it never takes that charge with the Fermi level in the gap. Around the Ga vacancy (3−), its 4 nearest As (at first 2.45 Å away) move about 0.25 Å inwards.", "The As vacancy (3+) and the As vacancy (2+) are left out, since each doesn't hold that charge here, and takes electrons from the valence band or from distant atoms. Whether a defect holds a charge was tested only in PBEsol or r²SCAN, so a state that is left out might be held with the Fermi level between r²SCAN's band edge and HSE06's. The p-type limit lies beyond r²SCAN's own band edge, so such a state could pin the Fermi level sooner. A hole or an electron in a wide orbital that is made of a band's own states is taken to move with that band's edge from r²SCAN to HSE06. The formation energies above include that change, which is 0.32 eV for interstitial Ga (3+), 0.16 eV for interstitial Ga (2+, spin 1/2) and 0.16 eV for the Ga vacancy (2−, spin 1/2). Far inside a band, a charge state that wasn't calculated can form first. So may one that the defect doesn't hold at the band's edge. Such a limit can therefore be too hopeful, by up to about 1 eV.", "The remaining notes are on the crystal's structure and ground state.", "At its size, the gap in r²SCAN is typically 20 to 40% too narrow, by our tests, and can be under half the real one."]}, "run_times": {"this_property": ["Our DFT code, r²SCAN single point (2 atoms, 6×6×6 k-mesh): 3 s on 4 vCPUs (AMD EPYC).", "Our DFT code, HSE06 single point with band energies (2 atoms, 7×7×7 k-mesh, bands at 1 k-point): 8 s on 16 vCPUs (AMD EPYC).", "Our DFT code, r²SCAN single point with band energies (2 atoms, 7×7×7 k-mesh, bands at 4 k-points): 4 s on 4 vCPUs (AMD EPYC).", "Our DFT code, r²SCAN DFPT Γ-point phonons, permittivity and Born charges with their ground state (2 atoms, 8×8×8 k-mesh, 8×8×8 k-mesh for the density and further k-points of its own for the field's response): 16 s on 4 vCPUs (Intel Xeon).", "pydefect, finite-size charge corrections, 71 runs: 2 to 3 s each on 4 vCPUs, summing to 2.5 min.", "Its runs, timed or not, include those on the perfect crystal, and any on an element, but not those behind its hull of competing phases."]}}